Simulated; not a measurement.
{"formula": "Hf2ZrSi", "space_group": "Cmcm", "property": "optical response and colour of a metal", "method": {"name": "r²SCAN", "program": "dft", "known_error": "In our tests on 21 metals, its reflectance near 633 nm missed the measured one by 4 percentage points in the median, but by 19 to 28 in copper, TiN and AuAl₂, and in an earlier test by 38 in VN."}, "notes": ["The spectrum is that of independent particles, without local fields or spin–orbit coupling. The free electrons' damping isn't calculated, but taken as 0.1 eV. The transitions between bands are smeared by 0.1 eV, and their lifetimes, which would smooth peaks and dips, are left out.", "A reflectance is a flat surface's at normal incidence, and the colour is that of its mirror reflection in daylight. They and ε are means over polarisations. The film is free-standing and has that mean ε, and the sunlight is AM1.5G. The sphere is far smaller than the wavelength, and a value for a range is a mean over photon energy.", "The lowest plasmon is taken as the first energy at which ε₁ rises through zero with an ε₂ under 2, or under 5 if that zero is sharp. The strongest peak of energy loss can lie far higher. Over 8 eV ε₁ often grazes zero, so the plasmon can be many eV wide, and another zero could have counted. Its energy hasn't been tested against measurement."], "values": {"unscreened_plasma_energy_of_free_electrons_eV": 3.4, "least_unscreened_plasma_energy_over_polarisations_eV": 2.09, "polarisation_of_plasmon_and_onset": "along a", "lowest_plasmon_eV": 17.45, "interband_onset_eV": null, "reflectance_percent": {"450 nm": 49, "550 nm": 51, "633 nm": 57, "650 nm": 58}, "permittivity_at_633_nm": {"ε1": -1.6, "ε2": 23}, "interband_ε2": {"0.5 eV": 38, "0.75 eV": 27, "1 eV": 28, "1.25 eV": 27, "1.5 eV": 27, "2 eV": 21, "3 eV": 13, "5 eV": 9.2}, "plasmonic_quality_−ε1/ε2_at_633_nm": 0.07, "colour_CIELAB": {"L*": 77, "a*": 4, "b*": 3, "C*": 5}, "sunlight_absorbed_by_an_opaque_piece_percent": 45, "daylight_through_a_10_nm_film_percent": 25, "width_of_hyperbolic_range_eV": 0.0, "absorption_of_a_small_sphere_in_water_um2_per_um3": {"400 to 700 nm": 16, "700 to 1350 nm": 4.5}, "mean_interband_ε2_from_800_to_2500_nm": 29}, "structure": {"cell": {"a": 3.618, "b": 10.701, "c": 8.384}, "sites": [["Hf", "8f", 0, 0.1379, 0.044], ["Zr", "4c", 0, 0.438, 0.25], ["Si", "4c", 0, 0.7368, 0.25]], "relaxed_in": "r²SCAN", "starting_structure": "a calculated one from the Alexandria database"}, "ground_state": {"method": "r²SCAN", "program": "dft", "energy_above_hull_meV_per_atom": 70, "magnetic_order": "none"}, "notes_on_the_results": {"notes": ["The free electrons' plasma energy is 3.40 eV (4.4 along a, 2.1 along b and 3.4 along c). The plasmon is given for light polarised along a, where the crystal conducts best. That polarisation's ε₁ first rises through zero at 0.80 eV, but with an ε₂ of 22 that is too damped to count as a plasmon. The lowest zero that is sharp, or has little loss, is the plasmon at 17.45 eV.", "For light polarised along a, the ε₂ of the transitions between bands is already over 1 at 0.3 eV, the lowest energy that is looked at, so no onset is given. A clear window, in which it stays under 1 just above the plasmon, is looked for only where the plasmon lies under 5 eV.", "At 633 nm, by axis, ε is −5.6 + 21i along a, −0.19 + 27i along b and 0.89 + 21i along c. Depending on the polarisation, it reflects 60% along a, 58% along b and 53% along c, a contrast of 7 points.", "The absorption of a small sphere of it in water has no strong, clear peak between 0.5 and 5 eV, but rises to 50 μm² per μm³ by 5 eV. The sphere's plasmon needs ε₁ near −3.5 and a small ε₂.", "From 3.54 eV to 5.21 eV, ε₁ is negative for one polarisation and positive for another, and that is the widest of several such stretches. But to count as hyperbolic it has to be larger in size than ε₂ in both, and no such range is 0.05 eV wide. Within that stretch it comes nearest at 4.84 eV, where ε is 3.1 + 10i along a, −0.36 + 8.7i along b and −1.1 + 9.0i along c."]}, "run_times": {"this_property": ["r²SCAN single point with independent-particle optics (8 atoms, 400 k-points, 147 bands, k·p interpolation between the k-points): 2.8 min on 4 vCPUs (AMD EPYC)."]}}